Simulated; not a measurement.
{"formula": "Na3Ba2EuBiSb2", "space_group": "Amm2", "property": "band gap", "method": {"name": "HSE06, without phonons or spin–orbit coupling", "program": "our DFT code", "known_error": "In our tests on three rock-salt chalcogenides of divalent europium, HSE06's gap was 1 to 1.5 eV narrower than the measured one, and we have no test on its other compounds."}, "notes": ["With divalent europium this gap depends on the code: VASP's is usually about 0.3 eV narrower than our DFT code's.", "Spin–orbit coupling, which is left out, may narrow or close this gap.", "In our tests on 266 insulators with bismuth, it took 0.45 eV off the gap in the median, and up to 1.7.", "HSE06 with spin–orbit coupling isn't set up here for magnets.", "The remaining notes are on the crystal's structure and ground state.", "r²SCAN can make the volume of a compound of divalent Eu 5% too small.", "r²SCAN puts europium's filled 4f states too high, so the real gap may be much wider than r²SCAN's.", "r²SCAN+rVV10 can choose the wrong magnetic order, or give one to a crystal that really has none."], "caution": "The crystal's structure or ground state is in some doubt; see the notes after the results.", "structure": {"cell": {"a": 4.987, "b": 14.34, "c": 8.482}, "sites": [["Na", "2a", 0, 0, 0], ["Na", "4d", 0, 0.1212, 0.3665], ["Ba", "4e", 0.5, 0.2117, 0.0281], ["Eu", "2b", 0.5, 0, 0.6577], ["Bi", "2b", 0.5, 0, 0.2541], ["Sb", "4d", 0, 0.1597, 0.7387]], "relaxed_in": "r²SCAN+rVV10", "starting_structure": "a calculated one from the Open Quantum Materials Database"}, "values": {"band_gap_eV": 1.18, "gap_type": "direct", "valence_top_at": "Γ", "conduction_bottom_at": "Γ", "least_direct_gap_eV": 1.18, "band_gap_with_spin_orbit_eV": null}, "ground_state": {"method": "r²SCAN+rVV10", "program": "our DFT code", "energy_above_hull_meV_per_atom": 6, "band_gap_eV": 0.19, "band_gap_with_spin_orbit_eV": 0.0, "magnetic_order": "ferromagnetic", "kind_of_order_is_decided_in_this_method": false}, "notes_on_the_results": {"notes": ["Both edges belong to the majority spin.", "The remaining notes are on the crystal's structure and ground state.", "The magnetic order is undecided, since the lowest states are too close to rank with confidence.", "The gap depends on the order: in r²SCAN+rVV10 and on the same k-points, another state, with opposed spins and no net moment, has a gap that is 0.10 eV wider."]}, "run_times": {"this_property": ["Our DFT code, HSE06 single point with band energies (9 atoms, 45 k-points, bands at 5 k-points, spin-polarised): 1.7 min on 16 vCPUs (Intel Xeon)."]}}